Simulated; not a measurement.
{"formula": "MgCo2Ga", "space_group": "P4/mmm", "property": "plasma frequency and Fermi velocity", "method": {"name": "r²SCAN", "program": "The DFT code and BoltzTraP2 26.3.1", "known_error": "In our tests on 28 metals, its plasma frequencies missed the measured ones by 13% in the median and were mostly too high, most of all in the magnets Fe and FeSn, at 1.7 and 2.6 times the measured."}, "notes": ["BoltzTraP2 interpolated the bands from 648 irreducible k-points. The sums over the Fermi surface are at 300 K, without spin–orbit coupling. The plasma frequency is Drude's, unscreened. All electrons are taken to have one mean free path λ, which isn't calculated. Correlations that make electrons heavier are left out.", "These are the figures of the magnetic order that is given, and can change much with that order.", "The remaining notes are on the crystal's structure and ground state.", "r²SCAN puts the magnetic metals Cr, Fe and Co too low in energy beside many of their compounds, so one that has been made can seem unstable, most of all where that element is among its competing phases.", "r²SCAN can give a metal moments that are too large, or that the real one lacks, and can choose the wrong order."], "caution": "The crystal's structure or ground state is in some doubt; see the notes after the results.", "structure": {"cell": {"a": 4.076, "c": 3.089}, "sites": [["Mg", "1a", 0, 0, 0], ["Co", "2e", 0, 0.5, 0.5], ["Ga", "1c", 0.5, 0.5, 0]], "relaxed_in": "r²SCAN", "starting_structure": "a calculated one from the Alexandria database"}, "values": {"plasma_frequency_eV": 4.1, "rms_fermi_velocity_1e5_m_per_s": 4.13, "resistivity_times_mean_free_path_1e-16_ohm_m2": 13.1, "lowest_plasma_frequency_eV": 3.93, "highest_plasma_frequency_eV": 4.42, "resistivity_times_mean_free_path_along_best_axis_1e-16_ohm_m2": 11.2, "resistivity_times_mean_free_path_along_worst_axis_1e-16_ohm_m2": 14.3}, "ground_state": {"method": "r²SCAN", "program": "dft", "energy_above_hull_meV_per_atom": 165, "magnetic_order": "antiferromagnetic", "kind_of_order_is_decided_in_this_method": false}, "notes_on_the_results": {"notes": ["The plasma frequency is 3.93 eV in the ab plane and 4.42 along c, with a root mean square of 4.10. On their own k-mesh, these sums have 0.48 states per eV and atom at the Fermi level.", "The resistivity times λ is 14.3 × 10⁻¹⁶ Ω m² in the ab plane and 11.2 along c, with a harmonic mean of 13.1.", "The remaining notes are on the crystal's structure and ground state.", "Another structure of this formula, one built by analogy with a form of MgNi₂Ga, in space group Fm-3m, lies 13 meV per atom below the crystal.", "The magnetic order is undecided, since a last start reached a state below the one that is given, and no other orders were tried there.", "Relaxed from the opposed order's symmetrised structure and larger moments, the crystal reaches a state with parallel spins that lies 13.5 meV per Co below the state that is given."]}, "run_times": {"this_property": ["r²SCAN single point with band energies, 3 runs (4 atoms, 3,840 k-points, spin-polarised): from 15 s (bands at 648 k-points) to 33 s (bands at 320 k-points) on 16 vCPUs, summing to 67 s.", "BoltzTraP2, band interpolation and Boltzmann transport, 2 runs (4 atoms, 6 bands): 10 s (648 irreducible k-points) and 11 s (246 irreducible k-points) on 4 vCPUs (AMD EPYC).", "Together these used 19 vCPU-minutes."]}}